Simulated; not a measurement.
{"formula": "La2YMgC", "space_group": "P4/mmm", "property": "plasma frequency and Fermi velocity", "method": {"name": "r²SCAN", "program": "The DFT code and BoltzTraP2 26.3.1", "known_error": "In our tests on 28 metals, its plasma frequencies missed the measured ones by 13% in the median and were mostly too high, most of all in the magnets Fe and FeSn, at 1.7 and 2.6 times the measured."}, "notes": ["BoltzTraP2 interpolated the bands from 343 irreducible k-points. The sums over the Fermi surface are at 300 K, without spin–orbit coupling. The plasma frequency is Drude's, unscreened. All electrons are taken to have one mean free path λ, which isn't calculated. Correlations that make electrons heavier are left out."], "values": {"plasma_frequency_eV": 2.78, "rms_fermi_velocity_1e5_m_per_s": 3.08, "resistivity_times_mean_free_path_1e-16_ohm_m2": 21.8, "lowest_plasma_frequency_eV": 2.62, "highest_plasma_frequency_eV": 2.85, "resistivity_times_mean_free_path_along_best_axis_1e-16_ohm_m2": 21.2, "resistivity_times_mean_free_path_along_worst_axis_1e-16_ohm_m2": 23.2}, "structure": {"cell": {"a": 5.365, "c": 4.916}, "sites": [["La", "2e", 0, 0.5, 0.5], ["Y", "1a", 0, 0, 0], ["Mg", "1c", 0.5, 0.5, 0], ["C", "1b", 0, 0, 0.5]], "relaxed_in": "r²SCAN", "starting_structure": "a calculated one from the Alexandria database"}, "ground_state": {"method": "r²SCAN", "program": "dft", "energy_above_hull_meV_per_atom": 70, "magnetic_order": "none"}, "notes_on_the_results": {"notes": ["The plasma frequency is 2.85 eV in the ab plane and 2.62 along c, with a root mean square of 2.78. On their own k-mesh, these sums have 0.88 states per eV and atom at the Fermi level.", "The resistivity times λ is 21.2 × 10⁻¹⁶ Ω m² in the ab plane and 23.2 along c, with a harmonic mean of 21.8."]}, "run_times": {"this_property": ["r²SCAN single point with band energies, 2 runs (5 atoms, 320 k-points): 10 s (bands at 63 k-points) and 15 s (bands at 150 k-points) on 4 vCPUs (AMD EPYC).", "r²SCAN single point with band energies, 3 runs (5 atoms, 320 k-points): from 6 s (bands at 343 k-points) to 11 s (bands at 320 k-points) on 16 vCPUs, summing to 23 s.", "BoltzTraP2, band interpolation and Boltzmann transport, 3 runs (5 atoms, 7 bands): from 3 s (63 irreducible k-points) to 3 s (343 irreducible k-points) on 4 vCPUs (AMD EPYC), summing to 9 s.", "Together these used 8.4 vCPU-minutes."]}}